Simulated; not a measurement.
{"material": "amorphous Hf₅₅Y₄₀Ba₅ oxide", "family": "amorphous high-κ oxides", "design": {"base": "Hf", "second": "Y", "second_percent": 40, "third": "Ba", "third_percent": 5, "fourth": null, "fourth_percent": 0, "nitrogen": 0}, "nominal_atomic_percent": {"Ba": 1.82, "Hf": 20.0, "O": 63.64, "Y": 14.55}, "method": "One cell of this glass, which learned potentials quenched from the melt and DFT then relaxed. One cell's values scatter about the glass's. Springs kept the hot anions from pairing. So fast a quench leaves more disorder than a real glass has, and the composition may really crystallise or unmix. VASP then calculated the cells in r²SCAN+rVV10 at one k-point, without spin. A cell counts as relaxed if no force is over 0.15 eV/Å. A learned potential proposes how the ions follow a strain or a field, and directions in which it slides are pinned. That can leave one cell's modulus a fifth too high. The moduli are Voigt's averages, an upper bound. Neighbours are counted within 1.32 times the cation's usual distance to its three nearest anions, and their means are over the cations. The mean bond length averages each kind of bond's median. The formation energy is from the elements' crystals and molecules, whose runs had their own cutoff and k-meshes, with no correction. The electrons' responses are plain r²SCAN's. The spectrum is of independent electrons on a finer mesh, with the empty bands raised by HSE06's shift. Tauc's line is fitted where α is 30,000 to 200,000 per cm, and no gap is given where it ends well below the cells' lowest transitions. The index is at 633 nm, from ε∞ in a finite field, with that spectrum's dispersion.", "check_against_measurements": {"summary": "Against measurements on dense films and bulk glasses of oxides and oxynitrides, this method's mean error, and its root-mean-square error in a change, were: density 1% low and 5% (45 cases); Young's modulus 18% low and 21% (29 cases); index 1% high and 3% (34 cases); dielectric constant κ 3% low and 37% (76 cases); Tauc gap 13% low and 23% (31 cases, and 1 with no value). Over amorphous materials of all sorts, they were 1% high and 2% for 50 bond lengths, and 1% high and 13% for 53 coordination numbers. No formation energy or thermal conductivity was compared.", "properties": {"density": {"bar": "met", "least_change_taken_as_resolved": "12%"}, "Young's modulus": {"bar": "missed, with an error in a change of 21% (23% among films), against a bar of 11% and 64% for predicting no change", "least_change_taken_as_resolved": "26%"}, "refractive index": {"bar": "missed, with an error in a change of 4.1% among films, against a bar of 3.5% and 19% for predicting no change", "least_change_taken_as_resolved": "7%"}, "dielectric constant κ": {"bar": "missed, with an error in a change of 37% (45% among films), against a bar of 15% and 90% for predicting no change", "least_change_taken_as_resolved": "57%"}, "Tauc gap": {"bar": "missed, with an error in a change of 23%, against a bar of 9% and 39% for predicting no change", "least_change_taken_as_resolved": "26%"}, "mean bond length": {"bar": "missed, with an error in a change of 2.7% among films, against a bar of 2% and 22% for predicting no change", "least_change_taken_as_resolved": "4%"}, "mean coordination number": {"bar": "missed, with an error in a change of 13% (15% among films), against a bar of 10% and 69% for predicting no change", "least_change_taken_as_resolved": "17%"}}}, "atoms_in_the_cell": {"Ba": 2, "Hf": 19, "O": 61, "Y": 14}, "density_g_per_cm3": 7.099, "youngs_modulus_gpa": 98.994, "mean_coordination": 6.057, "mean_bond_length_angstrom": 2.21, "formation_energy_ev_per_atom": -3.729, "static_dielectric_constant": 14.658, "refractive_index": 1.975, "tauc_gap_ev": 5.311, "bulk_modulus_gpa": 83.92, "shear_modulus_gpa": 37.975, "electronic_dielectric_constant": 3.792, "hse06_gap_between_levels_at_gamma_ev": 4.91, "failures": [], "structure_from_the_learned_potential": {"cubic_cell_side_angstrom": 11.128, "positions_angstrom": {"Ba": [[7.83, 7.421, 5.046], [10.961, 9.224, 3.041]], "Hf": [[11.094, 6.572, 6.843], [10.995, 3.876, 5.575], [4.985, 4.17, 5.785], [4.086, 1.245, 4.691], [0.654, 0.898, 4.983], [8.052, 4.303, 6.791], [10.43, 9.829, 7.249], [7.424, 9.814, 8.845], [5.755, 6.499, 7.911], [10.749, 3.879, 9.518], [8.118, 0.721, 6.44], [2.297, 5.812, 8.974], [5.379, 6.064, 11.111], [8.744, 6.477, 9.312], [1.956, 5.862, 1.245], [2.964, 9.882, 6.272], [2.703, 6.319, 5.226], [6.464, 10.48, 4.04], [2.915, 0.249, 1.67]], "O": [[10.595, 10.01, 0.441], [9.638, 5.423, 5.994], [0.428, 9.852, 8.887], [6.753, 2.426, 1.904], [2.03, 6.87, 7.186], [10.8, 0.601, 3.264], [9.155, 4.473, 8.467], [4.676, 10.542, 5.303], [1.383, 1.18, 0.686], [3.084, 8.297, 4.941], [6.001, 4.363, 7.569], [9.147, 3.003, 5.452], [6.893, 4.578, 5.014], [3.011, 6.325, 3.012], [4.762, 6.262, 6.111], [7.017, 10.106, 10.718], [6.49, 2.165, 10.397], [10.248, 8.173, 6.133], [7.656, 9.972, 5.581], [2.189, 7.304, 10.553], [2.372, 9.526, 2.125], [0.788, 5.829, 5.049], [3.258, 3.988, 8.956], [4.245, 6.506, 9.296], [2.414, 0.997, 3.577], [6.792, 5.865, 9.741], [3.318, 9.662, 8.123], [9.085, 11.058, 8.279], [5.223, 7.849, 0.755], [0.729, 4.552, 7.653], [4.529, 2.342, 6.573], [0.576, 2.927, 4.068], [9.474, 5.024, 10.786], [8.855, 7.487, 11.102], [0.983, 10.069, 5.873], [6.078, 8.59, 3.38], [4.797, 3.097, 4.045], [9.943, 2.406, 10.807], [4.092, 10.6, 0.152], [3.783, 4.959, 0.532], [9.241, 3.776, 2.271], [7.695, 6.375, 7.419], [6.879, 1.261, 4.839], [7.434, 10.667, 2.298], [9.986, 0.204, 5.889], [2.958, 4.365, 5.791], [5.948, 8.419, 8.545], [10.835, 6.673, 8.875], [6.526, 5.045, 1.243], [7.741, 2.43, 7.48], [8.785, 7.635, 2.738], [8.954, 8.492, 8.59], [6.524, 0.143, 7.782], [1.468, 4.004, 1.616], [4.004, 2.026, 0.952], [2.597, 0.841, 6.087], [0.303, 6.938, 1.435], [0.405, 2.222, 6.527], [1.163, 4.892, 10.415], [1.027, 2.289, 9.289], [4.804, 0.223, 2.867]], "Y": [[7.443, 8.705, 1.367], [5.988, 0.61, 0.808], [3.98, 8.36, 2.882], [3.997, 8.891, 9.939], [7.745, 2.982, 3.748], [5.868, 2.146, 8.375], [9.512, 5.984, 1.628], [4.917, 3.621, 1.998], [2.308, 2.735, 7.402], [11.071, 2.391, 2.082], [7.972, 3.388, 0.274], [2.456, 3.016, 10.892], [10.952, 0.465, 10.191], [11.128, 8.274, 10.528]]}}, "structure_relaxed_by_dft": {"cubic_cell_side_angstrom": 11.125, "positions_angstrom": {"Ba": [[7.839, 7.411, 5.039], [10.981, 9.198, 3.065]], "Hf": [[11.099, 6.571, 6.841], [11.003, 3.88, 5.585], [4.98, 4.16, 5.781], [4.087, 1.242, 4.692], [0.643, 0.901, 4.988], [8.045, 4.299, 6.795], [10.411, 9.823, 7.24], [7.415, 9.818, 8.835], [5.751, 6.491, 7.902], [10.757, 3.895, 9.517], [8.108, 0.734, 6.447], [2.298, 5.822, 8.967], [5.376, 6.063, 11.097], [8.74, 6.479, 9.304], [1.955, 5.859, 1.229], [2.957, 9.873, 6.265], [2.713, 6.311, 5.209], [6.459, 10.472, 4.049], [2.915, 0.256, 1.682]], "O": [[10.588, 10.012, 0.44], [9.64, 5.416, 6.002], [0.417, 9.851, 8.875], [6.755, 2.433, 1.907], [2.034, 6.865, 7.175], [10.787, 0.593, 3.264], [9.15, 4.458, 8.468], [4.67, 10.521, 5.294], [1.383, 1.18, 0.685], [3.068, 8.295, 4.934], [5.988, 4.368, 7.568], [9.14, 2.985, 5.477], [6.898, 4.561, 5.012], [3.013, 6.325, 3.012], [4.761, 6.253, 6.09], [6.988, 10.09, 10.709], [6.479, 2.184, 10.403], [10.248, 8.163, 6.115], [7.655, 9.965, 5.599], [2.194, 7.299, 10.548], [2.369, 9.52, 2.114], [0.793, 5.818, 5.05], [3.272, 3.991, 8.956], [4.248, 6.506, 9.291], [2.409, 1.003, 3.572], [6.791, 5.861, 9.725], [3.32, 9.634, 8.117], [9.073, 11.065, 8.266], [5.22, 7.844, 0.754], [0.736, 4.558, 7.668], [4.53, 2.33, 6.562], [0.556, 2.918, 4.07], [9.482, 5.037, 10.775], [8.845, 7.491, 11.092], [0.972, 10.061, 5.873], [6.091, 8.581, 3.383], [4.779, 3.098, 4.039], [9.949, 2.419, 10.806], [4.091, 10.606, 0.153], [3.783, 4.956, 0.527], [9.241, 3.78, 2.262], [7.693, 6.372, 7.412], [6.852, 1.26, 4.842], [7.428, 10.674, 2.299], [9.978, 0.213, 5.887], [2.947, 4.354, 5.806], [5.956, 8.41, 8.541], [10.832, 6.659, 8.872], [6.543, 5.068, 1.236], [7.714, 2.434, 7.489], [8.809, 7.65, 2.738], [8.955, 8.495, 8.572], [6.51, 0.155, 7.79], [1.458, 4.004, 1.614], [4.001, 2.028, 0.979], [2.593, 0.833, 6.074], [0.304, 6.94, 1.424], [0.404, 2.221, 6.536], [1.181, 4.897, 10.421], [1.032, 2.297, 9.287], [4.798, 0.2, 2.868]], "Y": [[7.447, 8.708, 1.373], [5.988, 0.612, 0.811], [3.99, 8.369, 2.879], [4.026, 8.892, 9.945], [7.767, 2.965, 3.749], [5.84, 2.157, 8.389], [9.509, 5.984, 1.627], [4.93, 3.635, 2.001], [2.311, 2.736, 7.405], [11.069, 2.378, 2.072], [7.975, 3.4, 0.266], [2.463, 3.013, 10.892], [10.947, 0.471, 10.181], [0.004, 8.275, 10.529]]}}, "run_times": ["melt and quench on the learned potential PET-MAD-S 1.6 (with VASP's single points, to correct its pressure), 6 runs (96 to 102 atoms): 6,991 to 13,903 s each on 4 vCPUs (AMD EPYC).", "r²SCAN+rVV10 relaxation in VASP, 6 runs (96 to 102 atoms): 314 to 1,341 s each on 16 vCPUs (AMD EPYC, Intel Xeon).", "r²SCAN response to a field in VASP, 4 runs (96 to 102 atoms): 1,652 to 3,046 s each on 16 vCPUs (AMD EPYC).", "r²SCAN+rVV10 force constants in VASP, 4 runs (96 to 102 atoms): 759 to 1,175 s each on 16 vCPUs (AMD EPYC).", "r²SCAN+rVV10 elastic constants in VASP, 6 runs (96 to 102 atoms): 812 to 1,755 s each on 16 vCPUs (AMD EPYC, Intel Xeon).", "HSE06 levels in VASP, 4 runs (96 to 102 atoms): 264 to 490 s each on 16 vCPUs (AMD EPYC, Intel Xeon).", "r²SCAN optical spectrum in VASP, 4 runs (96 to 102 atoms): 691 to 968 s each on 16 vCPUs (AMD EPYC, Intel Xeon)."]}